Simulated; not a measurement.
{"formula": "BaPtAs2", "space_group": "P2/m", "property": "optical response and colour of a metal", "method": {"name": "r²SCAN+rVV10", "program": "dft", "known_error": "In our tests on 21 metals, its reflectance near 633 nm missed the measured one by 4 percentage points in the median, but by 19 to 28 in copper, TiN and AuAl₂, and in an earlier test by 38 in VN."}, "notes": ["The spectrum is that of independent particles, without local fields or spin–orbit coupling. The free electrons' damping isn't calculated, but taken as 0.1 eV. The transitions between bands are smeared by 0.1 eV, and their lifetimes, which would smooth peaks and dips, are left out.", "A reflectance is a flat surface's at normal incidence, and the colour is that of its mirror reflection in daylight. They and ε are means over polarisations. The film is free-standing and has that mean ε, and the sunlight is AM1.5G. The sphere is far smaller than the wavelength, and a value for a range is a mean over photon energy.", "The lowest plasmon is taken as the first energy at which ε₁ rises through zero with an ε₂ under 2, or under 5 if that zero is sharp. The strongest peak of energy loss can lie far higher. Over 8 eV ε₁ often grazes zero, so the plasmon can be many eV wide, and another zero could have counted. Its energy hasn't been tested against measurement."], "structure": {"cell": {"a": 4.782, "b": 4.062, "c": 5.268, "beta": 102.31}, "sites": [["Ba", "1a", 0, 0, 0], ["Pt", "1g", 0.5, 0, 0.5], ["As", "2n", 0.2563, 0.5, 0.6291]], "relaxed_in": "r²SCAN+rVV10", "starting_structure": "a calculated one from the Alexandria database"}, "values": {"unscreened_plasma_energy_of_free_electrons_eV": 2.27, "least_unscreened_plasma_energy_over_polarisations_eV": 1.57, "polarisation_of_plasmon_and_onset": "in the direction in which the crystal conducts best", "lowest_plasmon_eV": 11.23, "interband_onset_eV": null, "reflectance_percent": {"450 nm": 39, "550 nm": 41, "633 nm": 46, "650 nm": 47}, "permittivity_at_633_nm": {"ε1": 3.5, "ε2": 18}, "interband_ε2": {"0.5 eV": 2.1, "0.75 eV": 2.8, "1 eV": 3.9, "1.25 eV": 6.7, "1.5 eV": 12, "2 eV": 16, "3 eV": 9.3, "5 eV": 9.6}, "colour_CIELAB": {"L*": 70, "a*": 4, "b*": 3, "C*": 5}, "sunlight_absorbed_by_an_opaque_piece_percent": 59, "daylight_through_a_10_nm_film_percent": 34, "width_of_hyperbolic_range_eV": 0.0, "absorption_of_a_small_sphere_in_water_um2_per_um3": {"400 to 700 nm": 13, "700 to 1350 nm": 2.5}, "mean_interband_ε2_from_800_to_2500_nm": 5.3}, "ground_state": {"method": "r²SCAN+rVV10", "program": "dft", "energy_above_hull_meV_per_atom": 22, "magnetic_order": "none"}, "notes_on_the_results": {"notes": ["The free electrons' plasma energy is 2.27 eV (2.8 nearly perpendicular to the bc plane, 2.3 along b and 1.6 at 3° from c). The plasmon is given for light polarised in the direction in which the crystal conducts best. That polarisation's ε₁ first rises through zero at 0.60 eV, but with an ε₂ of 9.1 that is too damped to count as a plasmon. The lowest zero that is sharp, or has little loss, is the plasmon at 11.23 eV.", "Up to 8 eV, the mean ε₂ of the transitions between bands has a local peak of 24 at 1.8 eV. For light polarised in the direction in which the crystal conducts best, the ε₂ of the transitions between bands is already over 1 at 0.3 eV, the lowest energy that is looked at, so no onset is given. A clear window, in which it stays under 1 just above the plasmon, is looked for only where the plasmon lies under 5 eV.", "At 633 nm, by axis, ε is −0.48 + 28i along b, 3.2 + 19i nearly perpendicular to the bc plane and 7.8 + 6.5i at 4° from c. Depending on the polarisation, the reflectance runs from 29 to 59%, a contrast of 30 points.", "The absorption of a small sphere of it in water has no strong, clear peak between 0.5 and 5 eV, but rises to 43 μm² per μm³ by 5 eV. The sphere's plasmon needs ε₁ near −3.5 and a small ε₂.", "From 4.96 eV to 7.11 eV, ε₁ is negative for one polarisation and positive for another, and that is the widest of several such stretches. But to count as hyperbolic it has to be larger in size than ε₂ in both, and no such range is 0.05 eV wide. Within that stretch it comes nearest at 6.35 eV, where ε is −2.5 + 7.7i along b and 2.4 + 7.7i nearly perpendicular to the ab plane.", "The remaining notes are on the crystal's structure and ground state.", "Another structure of this formula, one from the Materials Project in space group Cmcm, lies 9 meV per atom below the crystal."]}, "run_times": {"this_property": ["r²SCAN+rVV10 single point with independent-particle optics (4 atoms, 560 k-points, 280-point k-mesh for the optics, 69 bands, k·p interpolation between the k-points): 36 s on 4 vCPUs (AMD EPYC)."]}}